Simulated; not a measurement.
{"material": "amorphous SiO₂/largely crystalline HfO₂ with an oxide layer of 50% Hg and 50% Lu", "family": "dipole layers between amorphous silica and largely crystalline hafnia", "design": {"dopant": "Lu", "codopant": "Hg", "share": 50}, "added_cations_1e14_per_cm2": {"Hg": 3.63, "Lu": 3.63}, "method": "Learned potentials made this structure. NEP89 quenched the two films, and PET-MAD relaxed them, and then, with every mass set to 25 u, melted the middle of the stack at 5000 K, held it at 3200 K for 4.5 ps, cooled it to 1400 K in 9 ps and then to 100 K, and relaxed it. r²SCAN at 500 eV (PAW, Γ point, dipole correction) then relaxed it for up to 12 steps, towards 0.12 eV/Å. Atoms tagged 0 stayed where the potentials put them, and those tagged 2 moved as one body. The undoped stacks' and crystalline oxides' values were calculated beforehand in the DFT code, with the same PAW files. A threshold shift is the vacuum step of a blank, which is the same stack with a layer of HfO₂, less this stack's.", "check_against_measurements": "This method missed its check: for six elements, differences between mean shifts were 0.32 V off, where 0.25 was allowed and predicting no change gives 0.44. That supports a large change's direction, and not its size. The other quantities are unchecked. No measured shift was compared for Hg. No measured shift was compared for Lu.", "limits": "There is no silicon channel, gate metal or fixed charge, and the layer was put at the interface by hand. The potentials have no explicit long-range electrostatics. PET-MAD's energies favour large dipoles more than r²SCAN's do, so it probably exaggerates differences between layers. The slab's free faces can set its gap. The melt's height is fixed by an assumed volume for each oxide, which the added thickness mostly repeats.", "note": "This is one small glass. Its step scatters from glass to glass by 0.6 to 1.2 V, depending on the layer, so only the mean of many is a prediction. A state's shares are as the DFT code divides it among the atoms, and another division would give other shares.", "zero_of_the_shifts": "The blank only adds HfO₂ to HfO₂, which should shift nothing, yet its vacuum step lies 0.26 ± 0.05 V from that of the stack with no layer, for an unknown cause. So the zero of these shifts is unsure by about that much, and those from the blank were mostly more negative than the measured ones.", "r2SCAN": {"vacuum_step_hafnia_less_silica_eV": 0.249, "slab_gap_eV": 1.386, "highest_filled_state_shares": {"O": 0.95, "Si": 0.0, "Hf": 0.05, "Hg": 0.0, "Lu": 0.0}, "lowest_empty_state_shares": {"O": 0.47, "Si": 0.02, "Hf": 0.03, "Hg": 0.47, "Lu": 0.02}, "threshold_shift_V": -1.768, "largest_force_left_eV_per_angstrom": 0.117, "dopants": {"Hg": {"effective_coordination_number": 2.66, "oxygen_bond_angstrom": 2.149, "share_of_its_oxygens_on_Si": 0.67, "share_of_its_oxygens_on_Hf": 0.58}, "Lu": {"effective_coordination_number": 5.39, "oxygen_bond_angstrom": 2.223, "share_of_its_oxygens_on_Si": 0.35, "share_of_its_oxygens_on_Hf": 0.75}}, "Si_O_Si_bridges": 40, "oxygens_on_one_Si": 16, "O_O_bonds": 0}, "structure_from_the_learned_potentials": {"cell_angstrom": [10.5, 10.5, 29.0], "elements": "O Si O Si O O O Si O O Si Si O O Si Si O Si O Si O O O O O O Si O O Si Si O Si O O O O O O O O O Si O Si Si Si Si O O O O O O O O Si Si O O O O Si Si O O Si O O O O Si O O Hf O Hf O O O O O O O Hf Hf O Hf O O O O O O O O O O O Hf O Hf O O O Hf Hf O Hf O Hf O O O O Hf O O O O O Hf Hf Hf O Hf O Hf O O O O O Hf Hf O Hf Hf Hf O Hf O Hf O Hg O Lu Hg O O Lu O O O Lu Hg O Lu O Hg O O", "tags": "100110101110011100010110001110011100100000011001011110001000101100111110121121111111111222122111222222212111222122212121222111112221211222211122111111111111111111", "positions_angstrom": [[6.407, 0.968, 11.727], [8.084, 5.656, 6.583], [2.458, 1.23, 7.78], [0.41, 3.732, 13.139], [4.314, 6.466, 9.942], [4.621, 7.228, 5.488], [2.393, 2.845, 9.868], [8.967, 0.831, 7.168], [3.096, 4.812, 11.478], [6.691, 8.987, 11.09], [2.841, 3.248, 11.367], [7.81, 8.662, 6.785], [7.625, 8.585, 8.418], [8.221, 7.033, 10.388], [3.293, 6.386, 11.202], [7.838, 8.545, 10.014], [8.011, 5.58, 8.212], [2.859, 3.557, 5.75], [8.404, 7.239, 6.256], [7.299, 5.704, 14.463], [5.014, 1.647, 7.226], [4.199, 2.573, 17.826], [9.415, 3.302, 12.609], [6.356, 9.006, 6.153], [0.539, 3.223, 7.948], [4.599, 8.04, 7.952], [5.845, 2.367, 11.185], [8.979, 4.676, 10.514], [5.701, 5.836, 14.851], [5.016, 5.669, 5.902], [3.93, 6.607, 8.378], [8.309, 1.716, 18.142], [1.244, 7.366, 9.207], [1.623, 2.887, 12.368], [9.648, 1.973, 6.219], [4.716, 5.544, 7.48], [5.488, 9.773, 13.427], [10.43, 6.488, 8.936], [6.643, 5.344, 5.818], [5.637, 10.237, 8.742], [2.336, 6.854, 8.136], [2.965, 3.714, 7.362], [6.07, 1.26, 8.373], [6.856, 3.501, 11.683], [6.711, 10.02, 12.374], [10.417, 3.417, 6.429], [4.815, 8.59, 6.422], [1.4, 9.928, 12.251], [9.85, 0.458, 8.462], [9.133, 9.431, 10.387], [8.016, 9.954, 13.298], [0.622, 5.303, 13.006], [1.881, 7.035, 10.653], [3.967, 4.629, 5.155], [7.546, 1.38, 7.726], [0.984, 8.976, 9.027], [5.13, 3.599, 18.742], [3.644, 0.997, 6.637], [3.87, 9.921, 6.207], [9.304, 4.615, 6.198], [4.283, 2.519, 11.69], [1.226, 3.705, 5.447], [8.964, 5.918, 9.481], [8.277, 4.252, 11.933], [8.76, 9.914, 6.38], [3.258, 1.998, 5.391], [10.431, 10.054, 9.667], [0.572, 9.798, 16.372], [5.877, 2.328, 9.574], [7.817, 5.475, 12.903], [3.043, 9.796, 11.953], [2.073, 2.758, 8.314], [9.67, 3.75, 17.176], [3.331, 9.128, 22.023], [0.874, 4.741, 16.368], [8.45, 7.666, 20.042], [1.579, 8.014, 22.308], [1.713, 7.477, 20.18], [1.584, 0.222, 13.666], [2.997, 0.208, 18.124], [9.099, 1.032, 15.832], [0.35, 1.271, 18.369], [10.391, 8.444, 18.333], [6.33, 1.441, 16.006], [1.329, 7.974, 16.938], [3.582, 6.801, 19.63], [8.296, 10.167, 19.619], [10.33, 0.101, 23.411], [8.578, 4.198, 23.837], [5.077, 4.198, 23.844], [9.389, 5.067, 19.455], [8.581, 1.392, 23.786], [1.582, 9.452, 23.835], [5.108, 7.963, 20.098], [0.551, 6.726, 15.569], [3.204, 7.532, 17.763], [10.329, 9.128, 22.022], [8.578, 9.45, 23.837], [5.079, 6.641, 23.787], [3.331, 5.348, 23.413], [10.326, 1.351, 21.826], [3.331, 0.097, 23.414], [1.576, 6.642, 23.78], [8.417, 2.726, 20.297], [1.575, 1.394, 23.784], [2.263, 1.97, 18.602], [10.34, 6.852, 19.649], [2.85, 8.298, 15.134], [6.83, 0.099, 23.413], [3.332, 3.878, 22.022], [8.578, 2.763, 22.311], [7.849, 9.27, 17.203], [6.825, 3.879, 22.024], [3.331, 1.351, 21.831], [5.08, 9.449, 23.84], [3.61, 9.884, 14.185], [6.824, 6.602, 21.831], [7.816, 4.377, 15.26], [6.827, 9.13, 22.021], [1.322, 3.052, 20.002], [10.329, 6.6, 21.827], [8.578, 8.014, 22.311], [6.828, 5.347, 23.415], [9.506, 10.308, 17.76], [5.432, 2.677, 20.046], [4.656, 0.542, 17.099], [6.461, 3.764, 17.792], [7.102, 1.261, 19.76], [1.582, 4.2, 23.837], [3.331, 6.602, 21.83], [5.083, 1.392, 23.789], [2.744, 5.339, 15.499], [8.581, 6.639, 23.781], [7.952, 2.707, 16.393], [6.916, 8.647, 19.04], [10.33, 3.876, 22.022], [5.079, 8.011, 22.312], [1.581, 2.762, 22.31], [10.33, 5.348, 23.41], [5.831, 10.483, 18.723], [9.926, 3.077, 19.117], [7.878, 7.227, 14.774], [5.078, 2.761, 22.314], [6.828, 1.353, 21.829], [7.584, 5.656, 18.501], [3.635, 7.076, 12.581], [4.705, 7.26, 16.208], [9.433, 7.897, 13.574], [6.231, 7.134, 17.772], [3.37, 0.896, 15.43], [0.983, 1.266, 15.509], [1.768, 2.97, 16.961], [4.344, 4.982, 19.073], [0.735, 0.175, 10.958], [7.222, 10.043, 15.317], [4.247, 9.929, 10.225], [0.756, 8.47, 12.686], [1.935, 6.709, 13.817], [5.132, 9.383, 15.975], [4.396, 3.899, 15.553], [0.507, 3.296, 14.711], [0.938, 5.992, 17.986]]}, "structure_after_r2SCAN": {"cell_angstrom": [10.5, 10.5, 29.0], "elements": "O Si O Si O O O Si O O Si Si O O Si Si O Si O Si O O O O O O Si O O Si Si O Si O O O O O O O O O Si O Si Si Si Si O O O O O O O O Si Si O O O O Si Si O O Si O O O O Si O O Hf O Hf O O O O O O O Hf Hf O Hf O O O O O O O O O O O Hf O Hf O O O Hf Hf O Hf O Hf O O O O Hf O O O O O Hf Hf Hf O Hf O Hf O O O O O Hf Hf O Hf Hf Hf O Hf O Hf O Hg O Lu Hg O O Lu O O O Lu Hg O Lu O Hg O O", "tags": "100110101110011100010110001110011100100000011001011110001000101100111110121121111111111222122111222222212111222122212121222111112221211222211122111111111111111111", "positions_angstrom": [[6.556, 0.994, 11.598], [8.084, 5.656, 6.583], [2.458, 1.23, 7.78], [0.498, 3.849, 13.102], [4.376, 6.461, 9.907], [4.621, 7.228, 5.488], [2.439, 2.858, 9.854], [8.967, 0.831, 7.168], [3.227, 4.812, 11.448], [6.716, 8.982, 11.042], [2.917, 3.26, 11.347], [7.81, 8.662, 6.785], [7.625, 8.585, 8.418], [8.241, 7.018, 10.382], [3.374, 6.386, 11.167], [7.872, 8.528, 10.004], [8.011, 5.58, 8.212], [2.859, 3.557, 5.75], [8.404, 7.239, 6.256], [7.429, 5.766, 14.398], [5.014, 1.647, 7.226], [4.647, 2.846, 17.556], [9.494, 3.386, 12.611], [6.356, 9.006, 6.153], [0.539, 3.223, 7.948], [4.599, 8.04, 7.952], [5.906, 2.384, 11.149], [9.01, 4.65, 10.472], [5.844, 5.823, 14.844], [5.016, 5.669, 5.902], [3.93, 6.607, 8.378], [8.761, 1.846, 18.03], [1.251, 7.363, 9.218], [1.677, 2.96, 12.333], [9.648, 1.973, 6.219], [4.716, 5.544, 7.48], [5.466, 9.849, 13.217], [10.43, 6.488, 8.936], [6.643, 5.344, 5.818], [5.637, 10.237, 8.742], [2.336, 6.854, 8.136], [2.965, 3.714, 7.362], [6.07, 1.26, 8.373], [6.899, 3.518, 11.688], [6.762, 10.048, 12.29], [10.417, 3.417, 6.429], [4.815, 8.59, 6.422], [1.442, 10.064, 12.224], [9.85, 0.458, 8.462], [9.173, 9.402, 10.384], [8.072, 9.98, 13.203], [0.724, 5.422, 12.951], [1.929, 7.015, 10.646], [3.967, 4.629, 5.155], [7.546, 1.38, 7.726], [0.984, 8.976, 9.027], [5.579, 3.794, 18.597], [3.644, 0.997, 6.637], [3.87, 9.921, 6.207], [9.304, 4.615, 6.198], [4.342, 2.489, 11.677], [1.226, 3.705, 5.447], [8.974, 5.91, 9.471], [8.324, 4.272, 11.908], [8.76, 9.914, 6.38], [3.258, 1.998, 5.391], [10.446, 10.068, 9.665], [0.928, 9.959, 16.279], [5.886, 2.371, 9.538], [7.86, 5.532, 12.822], [3.055, 9.858, 11.878], [2.073, 2.758, 8.314], [10.006, 3.926, 17.063], [3.736, 9.317, 21.868], [1.096, 4.984, 16.232], [8.854, 7.848, 19.899], [1.984, 8.203, 22.153], [2.123, 7.659, 20.02], [1.709, 0.382, 13.61], [3.444, 0.489, 18.09], [9.416, 1.166, 15.69], [0.812, 1.548, 18.013], [10.827, 8.662, 18.289], [6.695, 1.615, 15.927], [1.689, 8.148, 16.832], [3.977, 6.983, 19.502], [8.673, 10.349, 19.532], [10.734, 0.29, 23.256], [8.983, 4.388, 23.682], [5.482, 4.387, 23.689], [9.765, 5.249, 19.288], [8.986, 1.582, 23.631], [1.986, 9.642, 23.68], [5.498, 8.156, 19.934], [0.726, 6.968, 15.494], [3.6, 7.679, 17.612], [10.733, 9.318, 21.866], [8.983, 9.64, 23.682], [5.484, 6.83, 23.632], [3.735, 5.537, 23.258], [10.731, 1.54, 21.671], [3.736, 0.287, 23.258], [1.981, 6.832, 23.625], [8.781, 2.926, 20.143], [1.98, 1.583, 23.628], [2.674, 2.245, 18.44], [10.731, 7.032, 19.544], [3.106, 8.458, 15.043], [7.234, 0.288, 23.258], [3.736, 4.068, 21.867], [8.982, 2.952, 22.156], [8.312, 9.404, 17.101], [7.23, 4.069, 21.868], [3.736, 1.541, 21.676], [5.484, 9.639, 23.685], [3.71, 10.08, 14.081], [7.229, 6.791, 21.676], [8.091, 4.519, 15.181], [7.232, 9.319, 21.866], [1.706, 3.232, 19.856], [10.734, 6.79, 21.672], [8.983, 8.203, 22.156], [7.232, 5.537, 23.26], [9.913, 10.457, 17.719], [5.75, 2.815, 19.871], [5.044, 0.712, 16.963], [6.966, 3.891, 17.754], [7.483, 1.453, 19.622], [1.987, 4.39, 23.682], [3.735, 6.791, 21.674], [5.487, 1.582, 23.634], [2.877, 5.521, 15.236], [8.985, 6.829, 23.626], [8.314, 2.857, 16.304], [7.303, 8.818, 18.948], [10.735, 4.066, 21.867], [5.484, 8.201, 22.157], [1.986, 2.952, 22.154], [10.735, 5.538, 23.255], [6.251, 10.657, 18.543], [10.298, 3.272, 19.0], [7.942, 7.311, 14.682], [5.483, 2.951, 22.158], [7.232, 1.543, 21.674], [8.059, 5.92, 18.223], [3.77, 7.127, 12.495], [5.091, 7.497, 16.077], [9.521, 7.951, 13.529], [6.631, 7.339, 17.608], [3.629, 1.083, 15.35], [1.244, 1.484, 15.531], [2.208, 3.324, 16.81], [4.778, 5.171, 18.89], [0.733, 0.262, 10.925], [7.646, 10.264, 15.29], [4.258, 9.952, 10.208], [0.805, 8.615, 12.663], [2.051, 6.895, 13.718], [5.511, 9.586, 15.85], [4.421, 4.118, 15.674], [0.639, 3.443, 14.668], [1.298, 6.193, 17.855]]}, "run_times": ["melt and quench of 2 cells with the learned potential PET-MAD, 64 runs (162 atoms): 2,402 to 5,779 s each on 4 vCPUs (AMD EPYC, Intel Xeon).", "r²SCAN relaxation, 122 runs (162 atoms): 155 to 1,559 s each on 16 vCPUs (AMD EPYC, Intel Xeon).", "HSE06 single point, 3 runs (162 atoms): 502 to 911 s each on 16 vCPUs (AMD EPYC, Intel Xeon)."]}